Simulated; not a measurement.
{"formula": "AgSnF6", "space_group": "P-1", "property": "infrared spectrum", "method": {"name": "PBEsol+U (U = 5 eV on Ag), from the harmonic vibrations at Γ and the Born charges", "program": "dft", "known_error": "In our tests of r²SCAN on 200 measured infrared and Raman lines of 41 crystals, half of the frequencies were within 1.6% and nine in ten within 7%, soft ones worst, but no intensity was compared with a measurement; none of those tests was in PBEsol+U."}, "notes": ["By symmetry, the optical modes are 9Ag, seen in Raman spectra alone; and 12Au, seen in infrared spectra alone.", "The lines are at their harmonic, transverse frequencies. Stability away from Γ wasn't calculated. Only some are described one by one, mostly the strongest. Intensities are areas, averaged over directions and for a mole of the formula as it's written. A relative one has the largest as 100, and is null where symmetry forbids the line. Only the main shares of the kinetic energy are given. A line with no motion named may still stretch bonds.", "The values leave out spin–orbit coupling.", "The remaining notes are on the crystal's structure and ground state.", "r²SCAN can choose the wrong magnetic order, or give one to a crystal that really has none."], "caution": "Some of these results are doubtful; see the notes after them.", "values": {"infrared_active_lines": 12, "strongest_line_cm-1": 493, "its_intensity_km_per_mol": 609, "total_intensity_km_per_mol": 2000, "highest_polar_longitudinal_frequency_cm-1": 627, "lines": [{"frequency_cm-1": 87, "symmetry": "Ag", "relative_intensity": null, "raman_active": true, "kinetic_energy": "F 100%"}, {"frequency_cm-1": 123, "symmetry": "Au", "relative_intensity": 7, "raman_active": false, "kinetic_energy": "Ag 50%, F 37%"}, {"frequency_cm-1": 164, "symmetry": "Au", "relative_intensity": 7, "raman_active": false, "kinetic_energy": "F 61%, Ag 20%, Sn 19%"}, {"frequency_cm-1": 190, "symmetry": "Au", "relative_intensity": 23, "raman_active": false, "kinetic_energy": "F 69%, Sn 30%"}, {"frequency_cm-1": 215, "symmetry": "Au", "relative_intensity": 18, "raman_active": false, "kinetic_energy": "F 63%, Sn 31%"}, {"frequency_cm-1": 307, "symmetry": "Au", "relative_intensity": 9, "raman_active": false, "kinetic_energy": "F 53%, Ag 26%, Sn 21%"}, {"frequency_cm-1": 318, "symmetry": "Au", "relative_intensity": 15, "raman_active": false, "kinetic_energy": "F 60%, Ag 22%, Sn 18%"}, {"frequency_cm-1": 493, "symmetry": "Au", "relative_intensity": 100, "raman_active": false, "kinetic_energy": "F 87%", "motion": "stretches Sn–F"}, {"frequency_cm-1": 499, "symmetry": "Au", "relative_intensity": 86, "raman_active": false, "kinetic_energy": "F 88%", "motion": "stretches Sn–F"}, {"frequency_cm-1": 582, "symmetry": "Au", "relative_intensity": 48, "raman_active": false, "kinetic_energy": "F 79%, Sn 21%", "motion": "stretches Sn–F"}], "all_absorbing_lines_cm-1": [106, 123, 139, 145, 164, 190, 215, 307, 318, 493, 499, 582], "their_relative_intensities": [5, 7, 5, 6, 7, 23, 18, 9, 15, 100, 86, 48]}, "structure": {"cell": {"a": 5.149, "b": 5.177, "c": 5.634, "alpha": 65.56, "beta": 88.91, "gamma": 60.87}, "sites": [["Ag", "1a", 0, 0, 0], ["Sn", "1f", 0.5, 0, 0.5], ["F", "2i", 0.1235, 0.1353, 0.2655], ["F", "2i", 0.2486, 0.1652, 0.7378], ["F", "2i", 0.4369, 0.4367, 0.2791]], "relaxed_in": "r²SCAN", "starting_structure": "a measured one from the Crystallography Open Database"}, "ground_state": {"method": "r²SCAN", "program": "dft", "energy_above_hull_meV_per_atom": 0, "magnetic_order": "antiferromagnetic"}, "notes_on_the_results": {"notes": ["Perturbation theory here doesn't take r²SCAN with spin, so the crystal was relaxed again in PBEsol+U, with a U of 5 eV on Ag. These results are for that crystal, and the structure that is given is the one from which it began. The new cell is 3.3% larger, and its gap on the k-mesh is 1.88 eV.", "The second strongest line, at 499 cm⁻¹, is 86% as strong as the strongest, so a small error could make them change places.", "The Born charges, as means over directions and each element's atoms, are 2.33 for Ag, 4.08 for Sn and −1.07 for F.", "The remaining notes are on the crystal's structure and ground state.", "Without a U, the gap in r²SCAN of a compound with moments on an open d shell can be several times too narrow."]}, "run_times": {"this_property": ["PBEsol+U single point, 4 runs (16 atoms, spin-polarised): from 6 s (24 k-points, light settings) to 17 s (48 k-points) on 4 vCPUs (AMD EPYC), summing to 42 s.", "PBEsol+U single point (16 atoms, 168 k-points, spin-polarised): 19 s on 16 vCPUs (AMD EPYC).", "PBEsol+U search for the lowest filling of the orbitals, 2 runs (16 atoms, 12 k-points, spin-polarised, light settings): 5 s each on 4 vCPUs (AMD EPYC).", "PBEsol+U relaxation (16 atoms, 48 k-points, spin-polarised, 9 steps): 31 s on 16 vCPUs (AMD EPYC).", "PBEsol+U single point with band energies, 2 runs (16 atoms, 168 k-points, spin-polarised): 23 s (bands at 75 k-points) and 25 s (bands at 146 k-points) on 16 vCPUs (AMD EPYC).", "PBEsol+U DFPT Γ-point phonons, permittivity and Born charges with their ground state (16 atoms, 75 k-points, 144-point k-mesh for the field's response in a reduced basis, spin-polarised): 18 min on 16 vCPUs (AMD EPYC).", "Together these used 5.2 vCPU-hours."]}}